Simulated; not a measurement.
{"formula": "Y3NbPd12", "space_group": "P4/mmm", "property": "orbital make-up of the electronic states", "method": {"name": "r²SCAN, with Löwdin's projections of the states", "program": "our DFT code", "known_error": "In our tests on 61 crystals, our DFT code and VASP agreed within 0.05 eV on a centre and 1 point on a share nine times in ten, but another choice of orbitals often changes a share by 10 to 60% of itself, and typically moves a centre by 0.1 eV, or by 0.3 for an early metal's d and 0.7 for a metal's p."}, "notes": ["Our DFT code projects the states on free atoms' orbitals, made orthogonal by Löwdin's method, and our own script averages over energy, so counts and shares are approximate.", "A shell's centre is the mean energy of the middle 80% of its filled states, over all its element's atoms, and its marks are the means around their 10% and 90% points. Its count includes its share of the bonds, so a formally empty shell has one too.", "Energies are from the Fermi level, and states are counted down to −12 eV, or −17 for Y 4d and Nb 4d. A shell may have gaps between its marks, so its centre is a mean and needn't be a level. Weight in a distant band can pull a mark far out, and the centre too.", "Densities of states are of both spins, and are converged to about 5%, except beside narrow peaks and in dips. Those at the Fermi level are averaged over about 0.1 eV, so beside a steep edge they take in its tail.", "The d shell of Y is wide enough to take in part of the neighbours' states, so its weight in the filled states and at the Fermi level can be too high."], "caution": "Some of these results are doubtful; see the notes after them.", "values": {"filled_shells": {"Y 4d": {"electrons_per_atom": 2.0, "centre_eV": -2.89, "lower_mark_eV": -4.6, "upper_mark_eV": -0.6}, "Nb 4d": {"electrons_per_atom": 4.0, "centre_eV": -3.32, "lower_mark_eV": -5.4, "upper_mark_eV": -0.6}, "Pd 4d": {"electrons_per_atom": 9.3, "centre_eV": -2.94, "lower_mark_eV": -4.6, "upper_mark_eV": -1.2}}, "states_at_the_fermi_level_per_eV_per_atom": 0.18, "mean_states_per_eV_per_atom_in_ranges_from_the_fermi_level": {"−1.5 to 0 eV": 0.8, "−0.3 to 0 eV": 0.26, "0 to 0.3 eV": 0.17, "0 to 1.5 eV": 0.42}, "shares_at_the_fermi_level_percent": {"Pd 4d": 22, "Y 4d": 22, "Nb 4d": 16, "the rest": 40}, "states_at_the_fermi_level_per_eV_per_atom_of_its_element": {"Y 4d": 0.2, "Nb 4d": 0.44, "Pd 4d": 0.053}}, "structure": {"cell": {"a": 4.048, "c": 16.255}, "sites": [["Y", "1a", 0, 0, 0], ["Y", "2g", 0, 0, 0.2514], ["Nb", "1b", 0, 0, 0.5], ["Pd", "1c", 0.5, 0.5, 0], ["Pd", "1d", 0.5, 0.5, 0.5], ["Pd", "2h", 0.5, 0.5, 0.2576], ["Pd", "4i", 0, 0.5, 0.128], ["Pd", "4i", 0, 0.5, 0.386]], "relaxed_in": "r²SCAN", "starting_structure": "a calculated one from the Alexandria database"}, "ground_state": {"method": "r²SCAN", "program": "our DFT code", "energy_above_hull_meV_per_atom": 0, "magnetic_order": "none"}, "notes_on_the_results": {"notes": ["Within 1.5 eV of the Fermi level the density of states, per eV and atom and averaged over about 0.1 eV, is highest (1.23) at the lower end of that range. Within 1.5 eV of the Fermi level it is lowest (0.17) at +0.25 eV.", "The rest of the states lies in shells that aren't named, such as most elements' outer s, or in no orbital, as between the atoms. At the Fermi level it is so large that the named shells are a poor description. Most metals' empty p shells aren't projected on, so their neighbours' counts and shares take in part of that weight."]}, "run_times": {"this_property": ["Our DFT code, r²SCAN single point with density of states (16 atoms, 243 k-points, 1,024-point k-mesh for the density of states): 46 s on 16 vCPUs (Intel Xeon)."]}}